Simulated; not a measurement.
{"formula": "SiP2O7", "space_group": "Pa-3", "property": "the optical frequencies, with the atoms that move in each", "method": {"name": "lattice dynamics at Γ, starting from the crystal as relaxed in optB88-vdW", "program": "VASP 6.6.1", "run_in": "optB88-vdW", "as_run": ["VASP calculated the vibrations at Γ from displacements in optB88-vdW, for the relaxed crystal."], "in_general": "The harmonic frequencies at the zone centre of the primitive cell are calculated in the ground state's own method and magnetic order, for a metal or an insulator. They leave out the longitudinal shift, anharmonicity and the rest of the zone, so they can't show that a crystal is stable. Against 15 or more crystals' measurements, r²SCAN's and HSE06's highest frequency was typically 2 or 3% off, more if soft. Our DFT code gives the force constants, or VASP the forces on displaced atoms, from which our own scripts take them. The scripts impose the crystal's symmetry and the acoustic sum rule, and find the modes.", "caveats": ["This is the small average cell, with straight P–O–P links. The real cubic crystal has a cell 27 times as large, in which most are bent."]}, "notes": ["VASP calculated the vibrations at Γ from displacements in optB88-vdW, for the relaxed crystal."], "structure": {"cell": {"a": 7.688}, "sites": [["Si", "4a", 0, 0, 0], ["P", "8c", 0.3795, 0.3795, 0.3795], ["O", "4b", 0.5, 0.5, 0.5], ["O", "24d", 0.0614, 0.6924, 0.3921]], "relaxed_in": "optB88-vdW", "starting_structure": "a calculated one from the Materials Project"}, "values": {"lowest_optical_vibration_at_Γ_in_cm⁻¹": 89, "highest_vibration_at_Γ_without_the_longitudinal_shift_in_cm⁻¹": 1310}, "notes_on_the_results": {"notes": ["Optical vibrations at Γ in cm⁻¹, each with the element that has the largest share of its kinetic energy: 89 (×2, 84% O), 95 (×3, 100% O), 101 (78% O), 110 (×3, 85% O), 133 (×3, 92% O), 174 (66% O), 202 (×3, 70% O), 223 (×3, 94% O), 225 (×2, 86% O), 238 (91% O), 241 (×2, 64% O), 255 (×3, 79% O), 258 (×3, 89% O), 314 (×3, 59% O), 356 (×3, 52% O), 358 (×3, 84% O), 367 (×3, 91% O), 371 (97% O), 383 (×2, 62% O), 387 (×3, 89% O), 389 (×2, 92% O), 413 (×3, 86% O), 415 (49% O), 418 (×2, 91% O), 420 (×3, 52% O), 421 (×3, 80% O), 427 (×3, 70% O), 530 (×2, 58% O), 549 (×3, 68% O), 561 (×3, 52% O), 592 (52% Si), 611 (×3, 50% Si), 633 (×3, 43% Si), 646 (×2, 42% Si), 664 (×3, 39% Si), 672 (79% P), 692 (×3, 71% P), 985 (82% O), 989 (×3, 79% O), 1099 (×2, 64% O), 1102 (×3, 63% O), 1148 (×3, 95% O), 1148 (×3, 87% O), 1155 (×3, 66% O), 1157 (96% O), 1160 (×2, 64% O), 1176 (×3, 67% O), 1210 (91% O), 1310 (×3, 69% O). In a polar crystal these are the transverse frequencies.", "Each element's frequency in cm⁻¹, if one of its atoms moved in every primitive cell, all in step, with the other atoms held, as a root mean square over sites and directions: Si 517, P 738 and O 654. The root mean square of all the frequencies at Γ, with the three acoustic ones as zero, is 659 cm⁻¹."]}, "run_times": {"this_calculation": ["VASP, optB88-vdW forces in one displaced cell for Γ phonons, 10 runs (40 atoms, 3×3×3 k-mesh): 2.5 to 9.0 min each on 16 vCPUs, summing to 60 min."]}}